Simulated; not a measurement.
{"formula": "NiAgAu", "space_group": "P4/nmm", "property": "orbital make-up of the electronic states", "method": {"name": "r²SCAN, with Löwdin's projections of the states", "program": "our DFT code", "known_error": "In our tests on 61 crystals, our DFT code and VASP agreed within 0.05 eV on a centre and 1 point on a share nine times in ten, but another choice of orbitals often changes a share by 10 to 60% of itself, and typically moves a centre by 0.1 eV, or by 0.3 for an early metal's d and 0.7 for a metal's p."}, "notes": ["Our DFT code projects the states on free atoms' orbitals, made orthogonal by Löwdin's method, and our own script averages over energy, so counts and shares are approximate.", "A shell's centre is the mean energy of the middle 80% of its filled states, over all its element's atoms, and its marks are the means around their 10% and 90% points. Its count includes its share of the bonds, so a formally empty shell has one too.", "Energies are from the Fermi level, and states are counted down to −12 eV. A shell may have gaps between its marks, so its centre is a mean and needn't be a level. Weight in a distant band can pull a mark far out, and the centre too.", "Densities of states are of both spins, and are converged to about 5%, except beside narrow peaks and in dips. Those at the Fermi level are averaged over about 0.1 eV, so beside a steep edge they take in its tail.", "The rest of the states lies in shells that aren't named, such as most elements' outer s, or in no orbital, as between the atoms. Most metals' empty p shells aren't projected on, so their neighbours' counts and shares take in part of that weight.", "These states are calculated without spin–orbit coupling, which would split Au 5d.", "The remaining notes are on the crystal's structure and ground state.", "r²SCAN can give a metal moments that are too large, or that the real one lacks, and can choose the wrong order."], "caution": "The crystal's structure or ground state is in some doubt; see the notes after the results.", "structure": {"origin_choice": 2, "cell": {"a": 2.879, "c": 10.936}, "sites": [["Ni", "2c", 0.25, 0.25, 0.057], ["Ag", "2c", 0.25, 0.25, 0.4054], ["Au", "2c", 0.25, 0.25, 0.7862]], "relaxed_in": "r²SCAN", "starting_structure": "a calculated one from the Alexandria database"}, "values": {"filled_shells": {"Ni 3d": {"electrons_per_atom": 8.9, "centre_eV": -1.77, "lower_mark_eV": -3.9, "upper_mark_eV": -0.5}, "Ag 4d": {"electrons_per_atom": 9.9, "centre_eV": -4.66, "lower_mark_eV": -6.2, "upper_mark_eV": -3.2}, "Au 5d": {"electrons_per_atom": 9.7, "centre_eV": -4.57, "lower_mark_eV": -6.3, "upper_mark_eV": -2.3}}, "states_at_the_fermi_level_per_eV_per_atom": 0.62, "mean_states_per_eV_per_atom_in_ranges_from_the_fermi_level": {"−1.5 to 0 eV": 1.22, "−0.3 to 0 eV": 0.62, "0 to 0.3 eV": 0.49, "0 to 1.5 eV": 0.39}, "shares_at_the_fermi_level_percent": {"Ni 3d": 67, "Au 5d": 6, "Ag 4d": 2, "the rest": 25}, "states_at_the_fermi_level_per_eV_per_atom_of_its_element": {"Ni 3d": 1.25, "Ag 4d": 0.038, "Au 5d": 0.12}}, "ground_state": {"method": "r²SCAN", "program": "our DFT code", "energy_above_hull_meV_per_atom": 91, "magnetic_order": "ferromagnetic", "kind_of_order_is_decided_in_this_method": false}, "notes_on_the_results": {"notes": ["Within 1.5 eV of the Fermi level the density of states, per eV and atom and averaged over about 0.1 eV, is highest (1.95) at −1.15 eV. It stays above half of that from −1.88 to −0.48 eV, which reaches beyond those 1.5 eV. Within 1.5 eV of the Fermi level it is lowest (0.28) at the upper end of that range.", "The remaining notes are on the crystal's structure and ground state.", "The magnetic order is undecided, since the lowest states are too close to rank with confidence."]}, "run_times": {"this_property": ["Our DFT code, r²SCAN single point with density of states (6 atoms, 576 k-points, 3,174-point k-mesh for the density of states, spin-polarised): 34 s on 16 vCPUs (Intel Xeon)."]}}